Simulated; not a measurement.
{"formula": "C17H11LaO11", "space_group": "P-1", "property": "orbital make-up of the electronic states", "method": {"name": "r²SCAN+rVV10, with Löwdin's projections of the states", "program": "our DFT code", "known_error": "In our tests on 61 crystals, our DFT code and VASP agreed within 0.05 eV on a centre and 1 point on a share nine times in ten, but another choice of orbitals often changes a share by 10 to 60% of itself, and typically moves a centre by 0.1 eV, or by 0.3 for an early metal's d and 0.7 for a metal's p."}, "notes": ["Our DFT code projects the states on free atoms' orbitals, made orthogonal by Löwdin's method, and our own script averages over energy, so counts and shares are approximate.", "A shell's centre is the mean energy of the middle 80% of its filled states, over all its element's atoms, and its marks are the means around their 10% and 90% points. Its count includes its share of the bonds, so a formally empty shell has one too.", "What a shell has below the lowest energy that is counted, as in the 2s bands of N, O and F, is left out, so its count can be short.", "Energies are from the valence-band top, and states are counted down to −12 eV. A shell may have gaps between its marks, so its centre is a mean and needn't be a level. Weight in a distant band can pull a mark far out, and the centre too.", "The shares of the highest filled and the lowest empty state are means over any states that are degenerate with them. Those within 0.3 eV can differ, since a flatter band nearby can outweigh that state.", "The rest of the states lies in shells that aren't named, such as most elements' outer s, or in no orbital, as between the atoms. Most metals' empty p shells aren't projected on, so their neighbours' counts and shares take in part of that weight.", "The d shell of La is wide enough to take in part of the neighbours' states, so its weight in the filled states can be too high.", "The f shell of La is empty in the free atom, so its count is mixed in from other states, and its weight in the filled states depends much on the projection.", "The remaining notes are on the crystal's structure and ground state.", "The gap in r²SCAN+rVV10 is typically 20 to 30% too narrow, by our tests."], "values": {"filled_shells": {"La 5d": {"electrons_per_atom": 1.1, "centre_eV": -4.09, "lower_mark_eV": -7.5, "upper_mark_eV": -1.3}, "La 4f": {"electrons_per_atom": 0.2, "centre_eV": -2.71, "lower_mark_eV": -6.5, "upper_mark_eV": -0.7}, "H 1s": {"electrons_per_atom": 0.6, "centre_eV": -5.99, "lower_mark_eV": -9.8, "upper_mark_eV": -3.2}, "C 2p": {"electrons_per_atom": 2.5, "centre_eV": -5.09, "lower_mark_eV": -9.7, "upper_mark_eV": -0.9}, "O 2p": {"electrons_per_atom": 4.6, "centre_eV": -3.67, "lower_mark_eV": -7.7, "upper_mark_eV": -0.9}}, "shares_within_0.3_eV_of_the_valence_band_top_percent": {"C 2p": 67, "O 2p": 31, "H 1s": 1, "the rest": 1}, "shares_within_0.3_eV_of_the_conduction_band_bottom_percent": {"C 2p": 76, "O 2p": 16, "La 5d": 2, "La 4f": 1, "the rest": 4}, "shares_of_the_highest_filled_state_percent": {"C 2p": 68, "O 2p": 30, "the rest": 1}, "shares_of_the_lowest_empty_state_percent": {"C 2p": 76, "O 2p": 17, "La 5d": 3, "La 4f": 1, "the rest": 4}}, "structure": {"cell": {"a": 8.878, "b": 8.755, "c": 12.609, "alpha": 82.04, "beta": 69.42, "gamma": 59.58}, "sites": [["La", "2i", 0.083, 0.2686, 0.0903], ["H", "2i", 0.0573, 0.0325, 0.3514], ["H", "2i", 0.0623, 0.5431, 0.2693], ["H", "2i", 0.13, 0.5068, 0.6008], ["H", "2i", 0.1578, 0.2379, 0.5591], ["H", "2i", 0.217, 0.9005, 0.9847], ["H", "2i", 0.261, 0.6095, 0.5158], ["H", "2i", 0.3463, 0.8674, 0.3893], ["H", "2i", 0.3896, 0.9331, 0.9382], ["H", "2i", 0.3832, 0.8325, 0.7808], ["H", "2i", 0.4508, 0.6868, 0.0349], ["H", "2i", 0.4975, 0.491, 0.6408], ["C", "2i", 0.1116, 0.9806, 0.6985], ["C", "2i", 0.1537, 0.647, 0.0591], ["C", "2i", 0.1814, 0.5608, 0.249], ["C", "2i", 0.2464, 0.6178, 0.1432], ["C", "2i", 0.2404, 0.4951, 0.523], ["C", "2i", 0.2583, 0.0288, 0.6714], ["C", "2i", 0.2624, 0.1647, 0.5996], ["C", "2i", 0.2667, 0.5302, 0.3293], ["C", "2i", 0.3259, 0.1262, 0.2389], ["C", "2i", 0.3375, 0.3875, 0.8387], ["C", "2i", 0.3916, 0.9345, 0.724], ["C", "2i", 0.3972, 0.6442, 0.1171], ["C", "2i", 0.4019, 0.2049, 0.583], ["C", "2i", 0.4251, 0.5443, 0.3015], ["C", "2i", 0.4564, 0.898, 0.3717], ["C", "2i", 0.4636, 0.0309, 0.2993], ["C", "2i", 0.4877, 0.6039, 0.1955], ["O", "2i", 0.0301, 0.0154, 0.6214], ["O", "2i", 0.0721, 0.9101, 0.787], ["O", "2i", 0.0689, 0.5625, 0.0673], ["O", "2i", 0.1562, 0.7539, 0.9815], ["O", "2i", 0.1625, 0.1511, 0.2834], ["O", "2i", 0.1856, 0.4855, 0.4333], ["O", "2i", 0.2164, 0.498, 0.7947], ["O", "2i", 0.2588, 0.9857, 0.9862], ["O", "2i", 0.3204, 0.2782, 0.9106], ["O", "2i", 0.3764, 0.1799, 0.1411], ["O", "2i", 0.4103, 0.3451, 0.5231]], "relaxed_in": "r²SCAN+rVV10", "starting_structure": "a measured one from the Crystallography Open Database"}, "ground_state": {"method": "r²SCAN+rVV10", "program": "our DFT code", "energy_above_hull_meV_per_atom": 184, "magnetic_order": "none"}, "run_times": {"this_property": ["Our DFT code, r²SCAN+rVV10 single point with density of states (80 atoms, 48 k-points, 320-point k-mesh for the density of states): 15 min on 16 vCPUs (AMD EPYC)."]}}